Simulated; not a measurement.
{"formula": "LaRh4Zn8", "space_group": "I4/mmm", "property": "orbital make-up of the electronic states", "method": {"name": "r²SCAN, with Löwdin's projections of the states", "program": "our DFT code", "known_error": "In our tests on 61 crystals, our DFT code and VASP agreed within 0.05 eV on a centre and 1 point on a share nine times in ten, but another choice of orbitals often changes a share by 10 to 60% of itself, and typically moves a centre by 0.1 eV, or by 0.3 for an early metal's d and 0.7 for a metal's p."}, "notes": ["Our DFT code projects the states on free atoms' orbitals, made orthogonal by Löwdin's method, and our own script averages over energy, so counts and shares are approximate.", "A shell's centre is the mean energy of the middle 80% of its filled states, over all its element's atoms, and its marks are the means around their 10% and 90% points. Its count includes its share of the bonds, so a formally empty shell has one too.", "In our tests against measurement (in arXiv:1505.05245 and arXiv:2007.11150), r²SCAN put the d states of Zn and Cd 1.6 to 3.2 eV too high.", "Energies are from the Fermi level, and states are counted down to −12 eV, or −17 for La 5d and Zn 3d. A shell may have gaps between its marks, so its centre is a mean and needn't be a level. Weight in a distant band can pull a mark far out, and the centre too.", "Densities of states are of both spins, and are converged to about 5%, except beside narrow peaks and in dips. Those at the Fermi level are averaged over about 0.1 eV, so beside a steep edge they take in its tail.", "The d shell of La is wide enough to take in part of the neighbours' states, so its weight in the filled states and at the Fermi level can be too high.", "The f shell of La is empty in the free atom, so its count is mixed in from other states, and its weight in the filled states and at the Fermi level depends much on the projection."], "caution": "Some of these results are doubtful; see the notes after them.", "values": {"filled_shells": {"La 5d": {"electrons_per_atom": 2.6, "centre_eV": -2.91, "lower_mark_eV": -6.4, "upper_mark_eV": -0.4}, "La 4f": {"electrons_per_atom": 0.2, "centre_eV": -2.2, "lower_mark_eV": -5.3, "upper_mark_eV": -0.6}, "Rh 4d": {"electrons_per_atom": 8.7, "centre_eV": -2.36, "lower_mark_eV": -4.6, "upper_mark_eV": -0.9}, "Zn 3d": {"electrons_per_atom": 10.0, "centre_eV": -7.39, "lower_mark_eV": -7.9, "upper_mark_eV": -6.9}}, "states_at_the_fermi_level_per_eV_per_atom": 0.37, "mean_states_per_eV_per_atom_in_ranges_from_the_fermi_level": {"−1.5 to 0 eV": 0.57, "−0.3 to 0 eV": 0.39, "0 to 0.3 eV": 0.34, "0 to 1.5 eV": 0.44}, "shares_at_the_fermi_level_percent": {"Rh 4d": 37, "La 5d": 18, "Zn 3d": 2, "La 4f": 1, "the rest": 42}, "states_at_the_fermi_level_per_eV_per_atom_of_its_element": {"La 5d": 0.87, "La 4f": 0.048, "Rh 4d": 0.45, "Zn 3d": 0.011}}, "structure": {"cell": {"a": 8.539, "c": 5.586}, "sites": [["La", "2a", 0, 0, 0], ["Rh", "8f", 0.25, 0.25, 0.25], ["Zn", "8i", 0.3458, 0, 0], ["Zn", "8j", 0.2715, 0.5, 0]], "relaxed_in": "r²SCAN", "starting_structure": "a calculated one from the Alexandria database"}, "ground_state": {"method": "r²SCAN", "program": "our DFT code", "energy_above_hull_meV_per_atom": 73, "magnetic_order": "none"}, "notes_on_the_results": {"notes": ["Within 1.5 eV of the Fermi level the density of states, per eV and atom and averaged over about 0.1 eV, is highest (0.86) at −0.95 eV. Within 1.5 eV of the Fermi level it is lowest (0.30) at +1.40 eV.", "The rest of the states lies in shells that aren't named, such as most elements' outer s, or in no orbital, as between the atoms. At the Fermi level it is so large that the named shells are a poor description. Most metals' empty p shells aren't projected on, so their neighbours' counts and shares take in part of that weight."]}, "run_times": {"this_property": ["Our DFT code, r²SCAN single point with density of states (13 atoms, 8×8×8 k-mesh, 14×14×14 k-mesh for the density of states): 38 s on 16 vCPUs (AMD EPYC)."]}}